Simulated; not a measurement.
{"formula": "Fe6SiB2", "space_group": "Immm", "property": "orbital make-up of the electronic states", "method": {"name": "r²SCAN, with Löwdin's projections of the states", "program": "our DFT code", "known_error": "In our tests on 61 crystals, our DFT code and VASP agreed within 0.05 eV on a centre and 1 point on a share nine times in ten, but another choice of orbitals often changes a share by 10 to 60% of itself, and typically moves a centre by 0.1 eV, or by 0.3 for an early metal's d and 0.7 for a metal's p."}, "notes": ["Our DFT code projects the states on free atoms' orbitals, made orthogonal by Löwdin's method, and our own script averages over energy, so counts and shares are approximate.", "A shell's centre is the mean energy of the middle 80% of its filled states, over all its element's atoms, and its marks are the means around their 10% and 90% points. Its count includes its share of the bonds, so a formally empty shell has one too.", "Energies are from the Fermi level, and states are counted down to −12 eV, or −17 for Si 3p and B 2p. A shell may have gaps between its marks, so its centre is a mean and needn't be a level. Weight in a distant band can pull a mark far out, and the centre too.", "Densities of states are of both spins, and are converged to about 5%, except beside narrow peaks and in dips. Those at the Fermi level are averaged over about 0.1 eV, so beside a steep edge they take in its tail.", "The rest of the states lies in shells that aren't named, such as most elements' outer s, or in no orbital, as between the atoms. Most metals' empty p shells aren't projected on, so their neighbours' counts and shares take in part of that weight.", "The remaining notes are on the crystal's structure and ground state.", "r²SCAN puts the magnetic metals Cr, Fe and Co too low in energy beside many of their compounds, so one that has been made can seem unstable, most of all where that element is among its competing phases.", "r²SCAN can give a metal moments that are too large, or that the real one lacks, and can choose the wrong order."], "values": {"filled_shells": {"Fe 3d": {"electrons_per_atom": 6.8, "centre_eV": -2.89, "lower_mark_eV": -5.3, "upper_mark_eV": -0.9}, "Si 3p": {"electrons_per_atom": 3.1, "centre_eV": -4.92, "lower_mark_eV": -7.7, "upper_mark_eV": -1.9}, "B 2p": {"electrons_per_atom": 2.8, "centre_eV": -5.09, "lower_mark_eV": -8.8, "upper_mark_eV": -1.9}}, "states_at_the_fermi_level_per_eV_per_atom": 0.62, "mean_states_per_eV_per_atom_in_ranges_from_the_fermi_level": {"−1.5 to 0 eV": 0.66, "−0.3 to 0 eV": 0.63, "0 to 0.3 eV": 0.53, "0 to 1.5 eV": 0.69}, "shares_at_the_fermi_level_percent": {"Fe 3d": 80, "B 2p": 7, "Si 3p": 4, "the rest": 9}, "states_at_the_fermi_level_per_eV_per_atom_of_its_element": {"Fe 3d": 0.74, "Si 3p": 0.24, "B 2p": 0.19}}, "structure": {"cell": {"a": 6.641, "b": 6.911, "c": 7.832}, "sites": [["Fe", "8l", 0, 0.212, 0.2473], ["Fe", "8m", 0.3003, 0, 0.3233], ["Fe", "8n", 0.2893, 0.1949, 0], ["Si", "2a", 0, 0, 0], ["Si", "2c", 0.5, 0.5, 0], ["B", "4g", 0, 0.357, 0], ["B", "4j", 0.5, 0, 0.1146]], "relaxed_in": "r²SCAN", "starting_structure": "a calculated one from the Alexandria database"}, "ground_state": {"method": "r²SCAN", "program": "our DFT code", "energy_above_hull_meV_per_atom": 73, "magnetic_order": "ferromagnetic"}, "notes_on_the_results": {"notes": ["Within 1.5 eV of the Fermi level the density of states, per eV and atom and averaged over about 0.1 eV, is highest (1.11) at the lower end of that range. Within 1.5 eV of the Fermi level it is lowest (0.52) at +0.15 eV."]}, "run_times": {"this_property": ["Our DFT code, r²SCAN single point with density of states (18 atoms, 8×8×8 k-mesh, 14×14×14 k-mesh for the density of states, spin-polarised): 1.8 min on 16 vCPUs (AMD EPYC)."]}}